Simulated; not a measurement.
{"formula": "Cs2CrTiS4", "space_group": "Fddd", "property": "orbital make-up of the electronic states", "method": {"name": "r²SCAN+rVV10, with Löwdin's projections of the states", "program": "our DFT code", "known_error": "In our tests on 61 crystals, our DFT code and VASP agreed within 0.05 eV on a centre and 1 point on a share nine times in ten, but another choice of orbitals often changes a share by 10 to 60% of itself, and typically moves a centre by 0.1 eV, or by 0.3 for an early metal's d and 0.7 for a metal's p."}, "notes": ["Our DFT code projects the states on free atoms' orbitals, made orthogonal by Löwdin's method, and our own script averages over energy, so counts and shares are approximate.", "A shell's centre is the mean energy of the middle 80% of its filled states, over all its element's atoms, and its marks are the means around their 10% and 90% points. Its count includes its share of the bonds, so a formally empty shell has one too.", "Energies are from the valence-band top, and states are counted down to −17 eV. A shell may have gaps between its marks, so its centre is a mean and needn't be a level. Weight in a distant band can pull a mark far out, and the centre too.", "The shares of the highest filled and the lowest empty state are means over any states that are degenerate with them. Those within 0.3 eV can differ, since a flatter band nearby can outweigh that state.", "The rest of the states lies in shells that aren't named, such as most elements' outer s, or in no orbital, as between the atoms. Most metals' empty p shells aren't projected on, so their neighbours' counts and shares take in part of that weight.", "The empty d shell of Cs isn't projected on, so the other atoms' shares take in part of that weight.", "These states are calculated without spin–orbit coupling, which would split Cs 5p.", "The remaining notes are on the crystal's structure and ground state.", "Without a U, the gap in r²SCAN+rVV10 of a compound with moments on an open d shell can be several times too narrow.", "r²SCAN+rVV10 can choose the wrong magnetic order, or give one to a crystal that really has none."], "caution": "The crystal's structure or ground state is in some doubt; see the notes after the results.", "structure": {"origin_choice": 2, "cell": {"a": 5.883, "b": 14.037, "c": 23.831}, "sites": [["Cs", "16g", 0.125, 0.125, 0.3], ["Cr", "8a", 0.125, 0.125, 0.125], ["Ti", "8b", 0.125, 0.125, 0.625], ["S", "32h", 0.1182, 0.2785, 0.8268]], "relaxed_in": "r²SCAN+rVV10", "starting_structure": "a calculated one from the Alexandria database"}, "values": {"filled_shells": {"Cs 5p": {"electrons_per_atom": 6.0, "centre_eV": -8.93, "lower_mark_eV": -9.1, "upper_mark_eV": -8.8}, "Cr 3d": {"electrons_per_atom": 4.8, "centre_eV": -2.22, "lower_mark_eV": -4.8, "upper_mark_eV": -0.3}, "Ti 3d": {"electrons_per_atom": 2.7, "centre_eV": null, "lower_mark_eV": null, "upper_mark_eV": -1.1}, "S 3p": {"electrons_per_atom": 4.8, "centre_eV": -3.19, "lower_mark_eV": -4.2, "upper_mark_eV": -2.0}}, "shares_within_0.3_eV_of_the_valence_band_top_percent": {"Cr 3d": 51, "S 3p": 38, "Ti 3d": 6, "the rest": 5}, "shares_within_0.3_eV_of_the_conduction_band_bottom_percent": {"Cr 3d": 51, "S 3p": 31, "Ti 3d": 12, "the rest": 6}, "shares_of_the_highest_filled_state_percent": {"S 3p": 48, "Cr 3d": 45, "Ti 3d": 3, "the rest": 4}, "shares_of_the_lowest_empty_state_percent": {"Cr 3d": 63, "S 3p": 23, "Ti 3d": 8, "the rest": 7}, "other_spins_edge_below_the_valence_band_top_eV": 1.68, "other_spins_edge_above_the_conduction_band_bottom_eV": 0.43, "top_and_bottom_have_opposite_spins": false}, "ground_state": {"method": "r²SCAN+rVV10", "program": "our DFT code", "energy_above_hull_meV_per_atom": 58, "magnetic_order": "ferromagnetic", "kind_of_order_is_decided_in_this_method": false}, "notes_on_the_results": {"notes": ["Part of Ti 3d lies far down, among the s bands, which pull its lower mark down to −7.4 eV, and can pull its centre too, which comes out at −3.13 eV, so neither is given as a value.", "The highest energy at which Cs 5p holds most of the states is −8.75 eV, and the next band begins 3.65 eV above that.", "The remaining notes are on the crystal's structure and ground state.", "The magnetic order is undecided, since the lowest states are too close to rank with confidence.", "The gap depends on the order: in r²SCAN+rVV10 and on the same k-points, another state, with opposed spins and no net moment, has a gap that is 0.11 eV wider."]}, "run_times": {"this_property": ["Our DFT code, r²SCAN+rVV10 single point with density of states (16 atoms, 6×6×6 k-mesh, 11×11×11 k-mesh for the density of states, spin-polarised): 6.4 min on 16 vCPUs (Intel Xeon)."]}}